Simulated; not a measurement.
{"step": "SiHCl* → SiH* + Cl*", "face": "NiSi₂(111)", "about": "Part of a network of reactions for the thermal atomic layer deposition of NiSi2 on itself. The slab was cut from the crystal at rev-vdW-DF2's lattice (a = 5.437 Å), and is 10.9 Å thick, with its lowest 50% of atoms held and Si outermost. In rev-vdW-DF2 it had the lowest surface energy of 18 endings of 9 low-index faces that aren't polar, each in its smallest cell, at chemical potentials midway between those of the film's equilibria with its two neighbouring solids. In rev-vdW-DF2's tests of this slab with Cl, CO and an adatom, a finer k-mesh than the energies' moved an energy of adsorption by up to 0.02 eV (2.5%), a wider cell (where the site was the same) by 0.009 eV (1.1%), and more held layers by 0.01 eV (1.2%), where the percentages are of those energies' mean size.", "method": "Plane-wave PAW DFT in our DFT code. rev-vdW-DF2 made the structures and vibrations, from starts that learned potentials proposed, and r²SCAN+rVV10, optB88-vdW and RPBE are single points on those structures. optB88-vdW is close kin to rev-vdW-DF2, so their agreement shows little, and RPBE has no dispersion, so it binds large fragments too weakly. A star marks what is adsorbed. Each fragment is alone in its cell on a clean face, where a film that grows is crowded and rough. Energies are electronic, with no zero-point energy unless they say so. The slab is Ni36Si72, with its lowest 54 atoms held, in a cell of 1.15 nm² by 27.5 Å, with a dipole correction. Its k-mesh is 2×2 shifted for structures and 3×3 shifted for energies, which are extrapolated from a Gaussian smearing of 0.2 eV. Each energy had a search for lower electronic states. rev-vdW-DF2's also tested for a magnet, and the other methods have spin only where it found one. Wavenumbers are with the slab held still, so by the reduced mass the stretch of a bond to one of its atoms is too low, by up to about half where that atom is much the lighter. Reactants and products are each at their lowest found, and apart, from runs that aren't among those timed here. Atoms count as bonded within 1.22 times the sum of their covalent radii plus 0.1 Å, and hollows of different stacking aren't told apart.", "search": "The learned potential PET-MAD began 18 scans and 40 guesses with the bonds half made, and refined the lowest, which it also tried at 24 other places. Another learned potential climbed from 32 copies of the lowest tops. DFT tried 2 of the lowest paths, and a lower one may exist. Moves between sites and conformers are taken to be faster than the step. One calculator jumped between all these structures, which is the likely cause of any warning on its trajectory's energy.", "known_errors": ["Against 15 barriers of small molecules on Ru, Rh, Ir and NiAl, derived from measurements (three are those of functionals that match molecular beams, one of them RPBE), the mean absolute error was 0.41 eV (46% of the mean size) in rev-vdW-DF2, 0.50 (55%) in r²SCAN+rVV10, 0.35 (39%) in optB88-vdW and 0.16 (18%) in RPBE. On average rev-vdW-DF2 put the 7 from the gas 0.56 eV (77%) too low, the 5 splittings on the surface 0.29 eV (31%) too low and the 3 recombinations 0.28 eV (22%) too high. In rev-vdW-DF2, 29 differences between them of over 0.2 eV (0.87 on average) were 58% off, and 86% had the right sign. So rev-vdW-DF2 missed our pass mark (0.2 eV and 25%, with differences under 50% off and 85% right in sign). RPBE met it. Trends between faces are barely tested. No measured case had a halogen, a precursor or a large ligand, or was on Mo or a silicide.", "A random 162 steps were searched again on PET-MAD alone, about three times as hard and from another seed. In rev-vdW-DF2 its top was over 0.1 eV lower (about 14% of a typical barrier) in 24, and that much higher in 11. Only 10 of the lower ones were converged saddles that lead to the products, and those were at most 0.5 eV lower.", "As a test of the program alone, VASP made r²SCAN+rVV10 single points on the same structures for 1099 steps of smaller fragments without spin. Its barriers differed from our DFT code's by a mean 0.004 eV (0.6% of their mean size), and by at most 0.03."], "outcome": "The top is a saddle that was converged on DFT's forces, with a negative curvature along its mode. DFT relaxations from its two sides gave the structures before and after it. Those could stop at 0.05 eV/Å, so either may be a shelf and no true minimum.", "top_above_the_reactants_eV": {"rev-vdW-DF2": 0.27, "r²SCAN+rVV10": 0.29, "optB88-vdW": 0.31, "RPBE": 0.38, "range": "0.11 eV, 35% of their mean size (0.04 eV without RPBE)"}, "reaction_energy_eV": {"rev-vdW-DF2": -0.26, "r²SCAN+rVV10": -0.34, "optB88-vdW": -0.24, "RPBE": -0.2, "range": "0.14 eV, 54% of their mean size (0.10 eV without RPBE)", "signs": "agree"}, "rates": {"about": "By transition-state theory, at kT/h over the highest in free energy of the top and the two sides, with no tunnelling, diffusion or count of equivalent paths. Where two fragments meet, a constant is per site, and is to be multiplied by both coverages. The adsorbate's atoms vibrate harmonically on a rigid slab, with imaginary modes and those under 50 cm⁻¹ raised to that, which understates the entropy of what is loosely bound.", "°C": [200, 300, 400], "forward": {"rev-vdW-DF2_zero_point_change_to_the_top_eV": -0.03, "rev-vdW-DF2_prefactor_over_the_top_at_300_°C_per_s": "2.3e+12", "log10_rate_constant_per_s": {"rev-vdW-DF2": [9.8, 10.3, 10.6], "r²SCAN+rVV10": [9.5, 10.1, 10.4], "optB88-vdW": [9.4, 9.9, 10.3], "RPBE": [8.6, 9.3, 9.8], "range": [1.2, 1.0, 0.8], "range_without_RPBE": [0.4, 0.4, 0.3]}}, "backward": {"rev-vdW-DF2_zero_point_change_to_the_top_eV": 0.0, "rev-vdW-DF2_prefactor_over_the_top_at_300_°C_per_s": "2.4e+12", "log10_rate_constant_per_s": {"rev-vdW-DF2": [6.7, 7.7, 8.4], "r²SCAN+rVV10": [5.7, 6.8, 7.7], "optB88-vdW": [6.5, 7.5, 8.3], "RPBE": [6.2, 7.3, 8.1], "range": [1.0, 0.9, 0.7], "range_without_RPBE": [1.0, 0.9, 0.7]}}}, "in_rev-vdW-DF2": {"apart": {"SiHCl*": "Si to 1 Ni and 2 Si", "Cl*": "Cl to 1 Si", "SiH*": "Si to 1 Ni and 2 Si"}, "along_the_path": {"before": {"eV_against_the_top_on_the_structures_mesh": -0.27, "parting_Si1–Cl3_Å": 2.11, "bonded": "Si to 1 Ni and 2 Si"}, "top": {"eV_against_the_top_on_the_structures_mesh": 0.0, "parting_Si1–Cl3_Å": 2.5, "bonded": "Si to 1 Ni and 2 Si; Cl to 1 Si"}, "after": {"eV_against_the_top_on_the_structures_mesh": -0.54, "parting_Si1–Cl3_Å": 3.99, "bonded": "Si to 1 Ni and 2 Si; Cl to 1 Si"}}, "at_the_top": {"bonds_to_the_slab_Å": {"Si1–Si(s)": [2.37, 2.37], "Si1–Ni(s)": [2.61], "Cl3–Si(s)": [2.39]}, "own_bonds_Å": {"Si1–H2": 1.5, "Si1–Cl3": 2.5}, "bader_charge_e": -0.34, "bader_charges_e": {"Si1": 0.9, "H2": -0.61, "Cl3": -0.63}, "work_function_eV": {"clean": 4.74, "with_it": 4.77}, "d_band_centre_of_the_bonded_atoms_when_clean_eV": -2.67, "largest_move_of_a_slab_atom_Å": 0.13, "wavenumbers_cm-1": "145i 82 89 190 279 281 509 540 2101", "structure_Å": "Si1 0.00 0.00 1.50; H2 -0.68 -0.39 2.78; Cl3 2.06 1.19 2.28; Ni(s) -1.00 -0.58 -0.84; Si(s) 0.99 -1.60 0.06; Si(s) -0.89 1.66 0.06; Si(s) 2.83 1.63 0.05"}}, "run_times": ["a search for a fragment's poses with the learned potential PET-MAD (111 atoms): 288 s on 16 vCPUs (AMD EPYC).", "a search for a step's saddles with the learned potential PET-MAD (111 atoms): 955 s on 16 vCPUs (AMD EPYC).", "rev-vdW-DF2 search for a saddle and its ends in our DFT code, with the learned potential PET-MAD choosing the steps (111 atoms): 616 s on 16 vCPUs (AMD EPYC).", "rev-vdW-DF2 relaxation of a slab in our DFT code (108 atoms): 33 s on 16 vCPUs (AMD EPYC).", "rev-vdW-DF2 single point on a slab in our DFT code, with a search for lower electronic states, 3 runs (108 to 111 atoms): 26 to 305 s each on 16 vCPUs (AMD EPYC).", "r²SCAN+rVV10 single point on a slab in our DFT code, with a search for lower electronic states, 2 runs (108 to 111 atoms): 128 to 266 s each on 16 vCPUs (AMD EPYC, Intel Xeon).", "optB88-vdW single point on a slab in our DFT code, with a search for lower electronic states, 2 runs (108 to 111 atoms): 47 to 50 s each on 16 vCPUs (AMD EPYC).", "RPBE single point on a slab in our DFT code, with a search for lower electronic states, 2 runs (108 to 111 atoms): 45 to 49 s each on 16 vCPUs (AMD EPYC).", "searches for saddles and their ends with a learned potential, and not DFT (111 atoms): 15 s on one shared H100.", "rev-vdW-DF2 force constants of an adsorbate by finite differences in our DFT code (111 atoms): 207 s on 16 vCPUs (AMD EPYC)."]}